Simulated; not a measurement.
{"formula": "Na3Sc2PuS6", "space_group": "C2/m", "property": "electric field gradients and quadrupole couplings", "method": {"name": "r²SCAN", "program": "dft", "known_error": "In our tests on 74 crystals, none a known magnet or with a U, 83 quadrupole couplings lay typically 10% from the measured ones, but small ones can be far off, and in four salts with nearly degenerate d orbitals Fe's Mössbauer splittings were mostly 1.6 to 3 times too large."}, "notes": ["The gradients are for atoms at rest. Vzz is the tensor's principal value of largest size. A coupling is the size of eQVzz/h, for the isotope's tabulated quadrupole moment Q (Stone, IAEA, INDC(NDS)-0833, 2021). A site's number counts its element's sites in the structure's order.", "Spin–orbit coupling is left out, which can move the gradients at and beside Pu. In our tests it moved some heavy elements' by next to nothing, and Bi's in Bi₂Se₃ by over half.", "The gradients are those of the magnetic state, whose order, uneven filling of the orbitals or slight distortion can give a site a gradient or an asymmetry that the structure's symmetry forbids. Where it makes a site's atoms differ, the largest is given. An NQR line leaves out the hyperfine field of that order, which would split it.", "The remaining notes are on the crystal's structure and ground state.", "A partly filled 5f shell has several states in r²SCAN, and a calculation can end in one that is up to 0.1 eV per atom above the lowest, with another gap and another ranking of the magnetic orders.", "r²SCAN puts the filled 5f levels of plutonium too high and the empty ones too low, so the real gap may be much wider than r²SCAN's.", "With spin–orbit coupling a gap in r²SCAN is usually too narrow, so it needn't be nearer the real one than the gap without.", "r²SCAN can choose the wrong magnetic order, or give one to a crystal that really has none."], "caution": "The crystal's structure or ground state is in some doubt; see the notes after the results.", "structure": {"cell": {"a": 6.723, "b": 11.604, "c": 6.948, "beta": 108.87}, "sites": [["Na", "2a", 0, 0, 0], ["Na", "4g", 0, 0.335, 0], ["Sc", "4h", 0, 0.1669, 0.5], ["Pu", "2d", 0, 0.5, 0.5], ["S", "4i", 0.2231, 0, 0.7222], ["S", "8j", 0.2495, 0.3248, 0.7207]], "relaxed_in": "r²SCAN", "starting_structure": "a calculated one from the Alexandria database"}, "values": {"sites": {"Na1": {"Vzz_1e21_V_per_m2": -0.58, "asymmetry": 0.03, "Vzz_axis": "towards a neighbouring S", "isotope": "23Na", "quadrupole_coupling_size_MHz": 1.47, "highest_NQR_line_MHz": 0.734}, "Na2": {"Vzz_1e21_V_per_m2": -0.34, "asymmetry": 0.8, "Vzz_axis": "at 42° to its shortest bond (to S)", "isotope": "23Na", "quadrupole_coupling_size_MHz": 0.852, "highest_NQR_line_MHz": 0.469}, "Sc": {"Vzz_1e21_V_per_m2": 0.29, "asymmetry": 0.32, "isotope": "45Sc", "quadrupole_coupling_size_MHz": 1.55, "highest_NQR_line_MHz": 0.329}, "Pu": {"Vzz_1e21_V_per_m2": null}, "S1": {"Vzz_1e21_V_per_m2": -1.94, "asymmetry": 0.17, "isotope": "33S", "quadrupole_coupling_size_MHz": 3.25, "highest_NQR_line_MHz": 1.64}, "S2": {"Vzz_1e21_V_per_m2": -1.4, "asymmetry": 0.35, "isotope": "33S", "quadrupole_coupling_size_MHz": 2.35, "highest_NQR_line_MHz": 1.2}}}, "ground_state": {"method": "r²SCAN", "program": "dft", "energy_above_hull_meV_per_atom": 13, "magnetic_order": "antiferromagnetic", "kind_of_order_is_decided_in_this_method": false}, "notes_on_the_results": {"notes": ["In 10²¹ V/m², Vzz comes out as +16.7 (asymmetry 0.37) at Pu. That isn't given as a value, since the f shell may be partly filled, and this calculation can't be relied on for which of its orbitals are filled.", "The remaining notes are on the crystal's structure and ground state.", "The ground state's moments on plutonium are the spins alone, without the orbital moments that spin–orbit coupling brings. The real moments on plutonium, and their order, may be quite different, or they may vanish.", "The magnetic order is undecided, since the lowest states are too close to rank with confidence."]}, "run_times": {"this_property": ["r²SCAN single point with electric field gradients (24 atoms, 90 k-points, spin-polarised): 13 min on 16 vCPUs (Intel Xeon)."]}}